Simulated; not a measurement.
{"formula": "EuB2H6", "space_group": "C2/m", "property": "Bader charges", "method": {"name": "r²SCAN, with Bader's analysis of the density", "program": "our DFT code", "known_error": "In our tests on over 100 crystals, our DFT code's and VASP's mean charges of an element differed by 0.01 e in the median, and by about 0.3 e at most, in perchlorates, where our DFT code's match a calculation with all the electrons."}, "notes": ["A Bader charge is not an oxidation state: in a salt it's usually smaller, and in an alloy it also counts how the atoms share the space.", "Our own script averages the atoms' charges, and gives any maximum of the density on a bond between two like atoms of a non-metal or metalloid to those atoms.", "The remaining notes are on the crystal's structure and ground state.", "r²SCAN can make the volume of a compound of divalent Eu 5% too small.", "r²SCAN puts europium's filled 4f states too high, so the real gap may be much wider than r²SCAN's.", "r²SCAN can choose the wrong magnetic order, or give one to a crystal that really has none."], "structure": {"cell": {"a": 6.234, "b": 5.87, "c": 5.148, "beta": 125.49}, "sites": [["Eu", "2a", 0, 0, 0], ["B", "4i", 0.355, 0, 0.8063], ["H", "4i", 0.3907, 0, 0.5963], ["H", "8j", 0.2086, 0.1637, 0.7472]], "relaxed_in": "r²SCAN", "starting_structure": "a calculated one from the Alexandria database"}, "values": {"mean_charges_e": {"Eu": 1.59, "B": 1.18, "H": -0.66}, "mean_basin_volumes_Å3": {"Eu": 19.1, "B": 5.4, "H": 7.8}}, "ground_state": {"method": "r²SCAN", "program": "our DFT code", "energy_above_hull_meV_per_atom": 14, "magnetic_order": "ferromagnetic"}, "run_times": {"this_property": ["Our DFT code, r²SCAN single point with Bader charges (9 atoms, 576 k-points, spin-polarised): 9 s on 16 vCPUs (AMD EPYC)."]}}